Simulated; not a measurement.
{"formula": "ZrRu", "space_group": "Pm-3m", "property": "relaxed structure and ground state", "method": {"name": "r²SCAN", "program": "ABINIT 10.8.3", "in_general": "The crystal is relaxed with density functional theory in ABINIT, a plane-wave PAW code, using r²SCAN, a meta-GGA functional, with spin. DFT starts from a learned potential's guess (PET-MAD or PET-OMat) where that lies near the starting structure, and from the starting structure too where the guess goes far. A few collinear magnetic orders are tried wherever a moment survives, and the relaxation keeps the starting symmetry unless such an order lowers it. All this is at 0 K, for perfectly ordered crystals, without zero-point energy, spin–orbit coupling, a Hubbard U or long-range dispersion forces. ABINIT's PAW files are the JTH set, which was made with PBE."}, "structure": {"cell": {"a": 3.26}, "sites": [["Zr", "1a", 0, 0, 0], ["Ru", "1b", 0.5, 0.5, 0.5]], "relaxed_in": "r²SCAN", "starting_structure": "a measured one from the Crystallography Open Database", "before_relaxation": {"space_group": "Pm-3m", "cell": {"a": 3.25}, "sites": [["Zr", "1a", 0, 0, 0], ["Ru", "1b", 0.5, 0.5, 0.5]]}}, "values": {"volume_Å3_per_atom": 17.32, "density_g_per_cm3": 9.22, "formation_energy_eV_per_atom": -0.733, "band_gap_eV": 0.0, "magnetic_order": "none"}, "measured": ["Measured at an unlisted temperature: a = 3.250 Å (Zeitschrift für Metallkunde 54, 455, 1963; COD 1539013). The relaxed volume is 0.9% larger."], "notes_on_the_results": {"notes": ["Relaxed ZrRu: space group Pm-3m, 2 atoms in the primitive cell, 17.32 Å³ per atom, 9.22 g/cm³", "Neighbours: Zr has 8 Ru at 2.82 Å and 6 Zr at 3.26 Å. Ru has 8 Zr at 2.82 Å and 6 Ru at 3.26 Å.", "Formation energy: −0.733 eV per atom, from ω-Zr (space group P6/mmm, lower in r²SCAN than its usual form) and hcp Ru (space group P6_3/mmc).", "Magnetism: no moments. No lower state came from starting with parallel spins. The first, coarse run had moments, which died in the relaxation.", "Band gap (r²SCAN): none, so it is a metal. Its electrons could fill whole bands, but these overlap the next by at least 1.76 eV. The density of states at the Fermi level, averaged over about 0.1 eV, is 0.24 per eV per atom."]}, "run_times": {"this_calculation": ["ABINIT, r²SCAN single point, 3 runs (2 atoms, light settings): from 29 s (1,024 k-points) to 47 s (1,024 k-points, spin-polarised) on 16 vCPUs, summing to 1.8 min.", "The learned potential PET-OMat, finite-difference Hessian to precondition DFT's relaxation, 3 runs (2 atoms): 7 to 9 s each on 4 vCPUs (AMD EPYC), summing to 24 s.", "ABINIT, r²SCAN relaxation, 3 runs (2 atoms, 2 steps): from 51 s (3,456 k-points) to 72 s (1,372 k-points, spin-polarised) on 16 vCPUs, summing to 3.2 min.", "ABINIT, r²SCAN single point with band energies (2 atoms, 1,372 k-points, bands at 140 k-points): 36 s on 16 vCPUs (AMD EPYC).", "Together these used 92 vCPU-minutes."]}}